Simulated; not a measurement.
{"formula": "CrFe2Pt", "space_group": "P4/mmm", "property": "electric field gradients and quadrupole couplings", "method": {"name": "r²SCAN", "program": "dft", "known_error": "These runs use the DFT code's usual PAW data, as the ground state did."}, "notes": ["The gradients are for atoms at rest. Vzz is the tensor's principal value of largest size. A coupling is the size of eQVzz/h, for the isotope's tabulated quadrupole moment Q (Stone, IAEA, INDC(NDS)-0833, 2021).", "Spin–orbit coupling is left out, which can move the gradients at and beside Pt. In our tests it moved some heavy elements' by next to nothing, and Bi's in Bi₂Se₃ by over half.", "We haven't compared a gradient at Pt with measurement, so the known error doesn't cover it.", "The gradients are those of the magnetic state, whose order, uneven filling of the orbitals or slight distortion can give a site a gradient or an asymmetry that the structure's symmetry forbids. Where it makes a site's atoms differ, the largest is given. An NQR line leaves out the hyperfine field of that order, which would split it.", "The remaining notes are on the crystal's structure and ground state.", "r²SCAN puts the magnetic metals Cr, Fe and Co too low in energy beside many of their compounds, so one that has been made can seem unstable, most of all where that element is among its competing phases.", "r²SCAN can give a metal moments that are too large, or that the real one lacks, and can choose the wrong order."], "caution": "Some of these results are doubtful; see the notes after them.", "structure": {"cell": {"a": 3.711, "c": 3.824}, "sites": [["Cr", "1a", 0, 0, 0], ["Fe", "2e", 0, 0.5, 0.5], ["Pt", "1c", 0.5, 0.5, 0]], "relaxed_in": "r²SCAN", "starting_structure": "a calculated one from the Alexandria database"}, "values": {"sites": {"Cr": {"Vzz_1e21_V_per_m2": 0.97, "asymmetry": 0.0, "isotope": "53Cr", "quadrupole_coupling_size_MHz": 3.52, "highest_NQR_line_MHz": 1.76}, "Fe": {"Vzz_1e21_V_per_m2": 4.11, "asymmetry": 0.62}, "Pt": {"Vzz_1e21_V_per_m2": -11.0, "asymmetry": 0.0, "Vzz_axis": "along c"}}}, "ground_state": {"method": "r²SCAN", "program": "dft", "energy_above_hull_meV_per_atom": 28, "magnetic_order": "ferrimagnetic"}, "notes_on_the_results": {"notes": ["By Löwdin's projections in the DFT code, Pt's d orbitals hold 9.02 electrons, and dxy + dx²−y² − (dxz + dyz)/2 − dz² is −0.01, with z along the axis of Vzz. These counts move charge from anions to cations, so they compare only between sites with like neighbours, and to about 0.03 electron. A positive imbalance makes Vzz more positive, but uneven p orbitals, which aren't counted, often outweigh it.", "The gradient at Pt is what is left of large parts that cancel.", "At Cr and Fe, a coarser mesh of k-points may change the gradient by up to a quarter, or by 0.04 × 10²¹ V/m² where it is small."]}, "run_times": {"this_property": ["r²SCAN single point with electric field gradients (4 atoms, 18,522 k-points, spin-polarised): 38 s on 16 vCPUs (Intel Xeon).", "r²SCAN single point with electric field gradients on a coarser k-mesh as a check (4 atoms, 7,260 k-points, spin-polarised): 2.1 min on 4 vCPUs (Intel Xeon).", "r²SCAN single point (4 atoms, 3,888 k-points, spin-polarised): 1.7 min on 4 vCPUs (AMD EPYC).", "Together these used 25 vCPU-minutes."]}}